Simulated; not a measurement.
{"formula": "AgInSiSe4", "space_group": "I-4", "property": "large polarons", "method": {"name": "r²SCAN+rVV10, by Fröhlich's model and Feynman's solution of it, from the band masses, the Born charges and the vibrations at Γ, with the response to a field in r²SCAN", "program": "dft", "known_error": "In our tests on six simple semiconductors and halides, the electrons' coupling lay within 20% of the value that follows from measurements in five (listed by Devreese, arXiv:cond-mat/0004497) and was half of it in CuCl (whose measured phonon we took from memory), and holes, edges of d or f bands and compounds of Pb, Bi or Po weren't tested."}, "notes": ["Spin–orbit coupling is left out. Where an edge is made of the levels of In or Se, other than s levels, it can change that carrier's mass severalfold, and the other values change with the mass.", "Masses are in electron masses, at the polar phonons' energy from each band edge, and α is the Fröhlich coupling. The model leaves out short-range forces, which can trap a carrier whatever its α.", "Here k is in the reciprocal vectors of the cell that is given.", "The remaining notes are on the crystal's structure and ground state.", "r²SCAN+rVV10 puts Cu's and Ag's filled d levels too high, so such a compound's gap is typically 0.6 to 1.1 eV too narrow, and can close."], "values": {"electron_frohlich_coupling": 0.431, "electron_polaron_binding_meV": 11, "electron_polaron_mass_m_e": 0.21, "hole_frohlich_coupling": 1.08, "hole_polaron_binding_meV": 27, "hole_polaron_mass_m_e": 1.4, "mean_longitudinal_polar_phonon_meV": 25}, "structure": {"cell": {"a": 5.755, "c": 10.716}, "sites": [["Ag", "2a", 0, 0, 0], ["In", "2c", 0, 0.5, 0.25], ["Si", "2b", 0, 0, 0.5], ["Se", "8g", 0.1952, 0.2497, 0.6287]], "relaxed_in": "r²SCAN+rVV10", "starting_structure": "a calculated one, made by putting other elements into a structure from the Materials Project or the Crystallography Open Database and relaxing it with the learned potential PET-OMat"}, "ground_state": {"method": "r²SCAN+rVV10", "program": "dft", "energy_above_hull_meV_per_atom": 0, "magnetic_order": "none"}, "notes_on_the_results": {"notes": ["ε∞ is 7.10 and ε₀ is 9.96, and 1/ε∞ − 1/ε₀, as a mean over directions, is 0.0404. The longitudinal polar modes that screen most lie between 13 and 53 meV. One mean stands for them only roughly.", "Electrons, at Γ: the conductivity mass is 0.19, and α uses ⟨√m⟩² = 0.19. Summed over the polar modes, α is 0.43, and with a mean phonon of 25 meV the length √(ħ/2mω) is 28.2 Å. The polaron is bound by 10.9 meV, and its mass is 0.21.", "Holes, at a point near k = (0.05, 0.6, 0): the conductivity mass is 1.1, and α uses ⟨√m⟩² = 1.2. Summed over the polar modes, α is 1.08, and with a mean phonon of 25 meV the length √(ħ/2mω) is 11.4 Å. The polaron is bound by 27.3 meV, and its mass is 1.4. Another valley at Γ, 0.05 eV further from the gap, is left out."]}, "run_times": {"this_property": ["r²SCAN+rVV10 finite-difference Γ-point phonons with their ground state (7 atoms, 5×5×5 k-mesh): 4.9 min on 4 vCPUs (Intel Xeon Platinum 8259CL).", "r²SCAN DFPT permittivity and Born charges with their ground state (7 atoms, 5×5×5 k-mesh, further k-points of its own for the field's response): 13 s on 16 vCPUs (AMD EPYC).", "r²SCAN+rVV10 single point with band energies, 4 runs (7 atoms, 4×4×4 k-mesh): from 6 s (bands at 1 k-point) to 14 s (bands at 49 k-points) on 4 vCPUs (AMD EPYC), summing to 33 s.", "r²SCAN+rVV10 single point with band energies (7 atoms, 4×4×4 k-mesh, bands at 197 k-points): 12 s on 16 vCPUs (AMD EPYC).", "Together these used 28 vCPU-minutes."]}}